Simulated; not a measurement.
{"formula": "Rb2Ag2ZrSe4", "space_group": "C222", "property": "effective masses", "method": {"name": "r²SCAN+rVV10 without spin–orbit coupling or phonons, as the bare bands' conductivity masses, averaged over each edge's carriers at 300 K", "program": "The DFT code and BoltzTraP2 26.3.1", "known_error": "In our tests against HSE06 with spin–orbit coupling, r²SCAN's mean masses were 8% off for the electrons of 12 semiconductors and 13% off for the holes of nine, which were mostly too light."}, "notes": ["A carrier's mass is the harmonic mean over directions.", "The distance to the next band is the least at one k-point, among the states within 0.1 eV of the edge.", "Coordinates of k are in the reciprocal axes of the conventional cell.", "The remaining notes are on the crystal's structure and ground state.", "r²SCAN+rVV10 puts Cu's and Ag's filled d levels too high, so such a compound's gap is typically 0.6 to 1.1 eV too narrow, and can close."], "values": {"electron_mass_mₑ": 0.42, "electron_masses_by_direction_mₑ": {"along b": 0.37, "along a": 0.39, "along c": 0.54}, "electron_density_of_states_mass_mₑ": 0.41, "effective_density_of_conduction_states_at_300_K_per_cm3": 6.5e+18, "conduction_bottom_at": "Γ", "distance_to_the_next_conduction_band_eV": 0.59, "hole_mass_mₑ": 1.0, "hole_masses_by_direction_mₑ": {"along b": 0.95, "along c": 1.0, "along a": 1.0}, "hole_density_of_states_mass_mₑ": 1.5, "effective_density_of_valence_states_at_300_K_per_cm3": 4.5e+19, "valence_top_at": "zone-boundary point k = (0, 0, 0.5)", "distance_to_the_next_valence_band_eV": 0.22}, "structure": {"cell": {"a": 6.198, "b": 13.834, "c": 6.181}, "sites": [["Rb", "4k", 0.25, 0.25, 0.2655], ["Ag", "2a", 0, 0, 0], ["Ag", "2c", 0.5, 0, 0.5], ["Zr", "2b", 0, 0.5, 0], ["Se", "8l", 0.2344, 0.3899, 0.7665]], "relaxed_in": "r²SCAN+rVV10", "starting_structure": "a calculated one, made by putting other elements into a structure from the Materials Project or the Crystallography Open Database and relaxing it with the learned potential PET-OMat"}, "ground_state": {"method": "r²SCAN+rVV10", "program": "dft", "energy_above_hull_meV_per_atom": 0, "magnetic_order": "none"}, "run_times": {"this_property": ["r²SCAN+rVV10 single point with band energies, 2 runs (9 atoms, 36 k-points): 22 s (bands at 57 k-points) and 52 s (bands at 42 k-points) on 4 vCPUs.", "r²SCAN+rVV10 single point with band energies, 4 runs (9 atoms, 36 k-points): from 17 s (bands at 254 k-points) to 23 s (bands at 237 k-points) on 16 vCPUs (AMD EPYC), summing to 75 s.", "BoltzTraP2, band interpolation and Boltzmann transport (9 atoms, 4 bands, 554 irreducible k-points): 14 s on 4 vCPUs (AMD EPYC).", "Together these used 26 vCPU-minutes."]}}